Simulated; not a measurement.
{"formula": "LiSO3Br", "space_group": "C2/m", "property": "band gap", "method": {"name": "HSE06, without phonons or spin–orbit coupling, but for the values that name the coupling", "program": "dft", "known_error": "In our tests on crystals other than halides to which it gave 4 to 6 eV, HSE06 missed 14 measured band gaps by 0.4 eV on average, nearly always too narrow, and 28 edges of absorption by as much, either way."}, "notes": ["Coordinates of k are in the reciprocal axes of the conventional cell."], "values": {"band_gap_eV": 4.96, "gap_type": "indirect", "valence_top_at": "zone-boundary point k = (0, 0, 0.5)", "conduction_bottom_at": "Γ", "least_direct_gap_eV": 5.04, "least_direct_gap_at": "Γ", "band_gap_with_spin_orbit_eV": 4.9}, "structure": {"cell": {"a": 8.743, "b": 7.657, "c": 6.104, "beta": 93.07}, "sites": [["Li", "4g", 0, 0.1913, 0], ["S", "4i", 0.2931, 0, 0.2057], ["Br", "4i", 0.2751, 0, 0.5668], ["O", "4i", 0.1329, 0, 0.1203], ["O", "8j", 0.1279, 0.3405, 0.8425]], "relaxed_in": "r²SCAN+rVV10", "starting_structure": "a calculated one from the Open Quantum Materials Database"}, "ground_state": {"method": "r²SCAN+rVV10", "program": "dft", "energy_above_hull_meV_per_atom": 23, "band_gap_eV": 3.92, "magnetic_order": "none"}, "notes_on_the_results": {"notes": ["The gap with spin–orbit coupling is HSE06's, less the 0.06 eV that the coupling takes from the gap in r²SCAN on this structure."]}, "run_times": {"this_property": ["HSE06 single point with band energies (12 atoms, 30 k-points, bands at 4 k-points): 18 s on 16 vCPUs (Intel Xeon).", "r²SCAN single point, 2 runs (12 atoms): 9 s (45 k-points) and 22 s (196 k-points) on 4 vCPUs (Intel Xeon).", "r²SCAN single point with band energies (12 atoms, 45 k-points, bands at 89 k-points): 8 s on 16 vCPUs (Intel Xeon).", "r²SCAN single point with band energies (12 atoms, 45 k-points, bands at 10 k-points): 10 s on 4 vCPUs (Intel Xeon).", "r²SCAN+SOC single point with band energies (12 atoms, 45 k-points, with a search for the band edges over many further k-points): 17 s on 16 vCPUs (Intel Xeon).", "Together these used 14 vCPU-minutes.", "Of these, the runs added for a study of the band edges with spin–orbit coupling (methods run: r²SCAN, r²SCAN+SOC) used 9.4 vCPU-minutes.", "A calculation may also rest on runs that weren't added for it."]}}